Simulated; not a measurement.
{"series": "Br on Ge's site in different crystals", "what_changes": "the host, in order of its band gap", "about": "These values are gathered from the members' own records, and the series may have further members that aren't given here. A pair of members is compared in the methods that have both. The methods disagree on it if two put it in opposite orders, each by more than any stated margin, and it's otherwise too close to tell if one is within that margin. Signs are counted likewise. A percentage is null where the mean size is within the margin. Agreement between methods doesn't show that they're right.", "quantities": [{"quantity": "the donor level, at which it stops being positive, in eV below the conduction-band bottom", "methods_and_checks": ["Each member is one guest atom in a supercell at one k-point, corrected for the cell's size, and usually by a larger cell in r²SCAN, which in narrow gaps has four. With VASP its structures were searched for in PBEsol and relaxed in r²SCAN, with rVV10 where that is named. The hybrids HSE06 and DD-RSH-CAM, in our DFT code, start mainly from those and from each other's, and r²SCAN's levels are set against HSE06's band edges, so the three aren't independent. Spin–orbit coupling is left out. Where an element has several sites, members may be on different ones. A value that isn't settled is left out, and the members' own records have further doubts. On 104 measured levels r²SCAN was 14% of the gap off on average, which passed our mark. It missed on 3d metals on a site and in Ge. On 105 measured levels HSE06 was 13% of the gap off on average, which passed our mark. It missed on 3d metals on a site, on interstitials and in Ge. On 98 measured levels DD-RSH-CAM was 16% of the gap off on average, which passed our mark. It missed on 3d metals on a site, on interstitials, in Ge, on single acceptors, on interstitial hydrogen and on 3d metals. The tests of the method as it's run here weren't blind: the calculation, and our rules for which values count, were refined after results on those cases had been seen, though nothing was fitted to them. In earlier blind tests against measurement, all three passed our mark on hydrogen and missed it on single donors, and r²SCAN passed it on 3d metals and missed it on single acceptors. A level in the gap is never negative, so the tally of signs says nothing here."], "members": [{"member": "Ge (Fd-3m)", "r²SCAN": 0.35, "HSE06": 0.31, "DD-RSH-CAM": 0.34}, {"member": "GeSi3 (P-4m2)", "r²SCAN": 0.21, "HSE06": 0.17, "DD-RSH-CAM": 0.14}, {"member": "GeSi (F-43m)", "r²SCAN": 0.39, "HSE06": 0.36, "DD-RSH-CAM": 0.31}], "agreement": {"margin": 0.05, "all methods": {"on_each_member's_sign": {"agree": 3, "disagree": 0}, "on_each_pair's_order": {"agree": 2, "disagree": 0, "too_close_to_tell": 1}}, "HSE06 against r²SCAN": {"on_each_member's_sign": {"agree": 3, "disagree": 0}, "on_each_pair's_order": {"agree": 2, "disagree": 0, "too_close_to_tell": 1}, "mean_difference": -0.0367, "mean_absolute_difference_as_percent_of_the_mean_size": 11.6, "mean_absolute_difference_in_changes_between_members_as_percent_of_their_mean_size": 5.6}, "DD-RSH-CAM against r²SCAN": {"on_each_member's_sign": {"agree": 3, "disagree": 0}, "on_each_pair's_order": {"agree": 2, "disagree": 0, "too_close_to_tell": 1}, "mean_difference": -0.0533, "mean_absolute_difference_as_percent_of_the_mean_size": 16.8, "mean_absolute_difference_in_changes_between_members_as_percent_of_their_mean_size": 38.9}}}, {"quantity": "the acceptor level, at which it turns negative, in eV above the valence-band top", "methods_and_checks": ["Each member is one guest atom in a supercell at one k-point, corrected for the cell's size, and usually by a larger cell in r²SCAN, which in narrow gaps has four. With VASP its structures were searched for in PBEsol and relaxed in r²SCAN, with rVV10 where that is named. The hybrids HSE06 and DD-RSH-CAM, in our DFT code, start mainly from those and from each other's, and r²SCAN's levels are set against HSE06's band edges, so the three aren't independent. Spin–orbit coupling is left out. Where an element has several sites, members may be on different ones. A value that isn't settled is left out, and the members' own records have further doubts. On 104 measured levels r²SCAN was 14% of the gap off on average, which passed our mark. It missed on 3d metals on a site and in Ge. On 105 measured levels HSE06 was 13% of the gap off on average, which passed our mark. It missed on 3d metals on a site, on interstitials and in Ge. On 98 measured levels DD-RSH-CAM was 16% of the gap off on average, which passed our mark. It missed on 3d metals on a site, on interstitials, in Ge, on single acceptors, on interstitial hydrogen and on 3d metals. The tests of the method as it's run here weren't blind: the calculation, and our rules for which values count, were refined after results on those cases had been seen, though nothing was fitted to them. In earlier blind tests against measurement, all three passed our mark on hydrogen and missed it on single donors, and r²SCAN passed it on 3d metals and missed it on single acceptors. A level in the gap is never negative, so the tally of signs says nothing here."], "members": [{"member": "Ge (Fd-3m)", "r²SCAN": 0.69, "HSE06": 0.66, "DD-RSH-CAM": 0.51}, {"member": "GeSi3 (P-4m2)", "note": "None was found in r²SCAN and HSE06. None is counted, though there may be one, in DD-RSH-CAM."}, {"member": "GeSi (F-43m)", "note": "None was found in r²SCAN.", "HSE06": 1.07, "DD-RSH-CAM": 0.91}], "agreement": {"margin": 0.05, "all methods": {"on_each_member's_sign": {"agree": 2, "disagree": 0}, "on_each_pair's_order": {"agree": 1, "disagree": 0}}, "DD-RSH-CAM against HSE06": {"on_each_member's_sign": {"agree": 2, "disagree": 0}, "on_each_pair's_order": {"agree": 1, "disagree": 0}, "mean_difference": -0.155, "mean_absolute_difference_as_percent_of_the_mean_size": 17.9, "mean_absolute_difference_in_changes_between_members_as_percent_of_their_mean_size": 2.4}}}, {"quantity": "formation energy from the elements at 0 K, with the Fermi level in mid-gap, in eV", "methods_and_checks": ["The guest comes from its element at 0 K, and any atom that it replaces returns to its own, so no compound limits their chemical potentials. The Fermi level is in the middle of HSE06's gap, and each method has its own lowest charge there. The elements have r²SCAN's structures and magnetic orders in each method, but for weak moments and moves worth under 0.05 eV, and any change that r²SCAN found in a larger supercell is added in each. Unless it's noted otherwise, the r²SCAN and rev-vdW-DF2 values are VASP's, shifted by our DFT code's difference from it on single points in r²SCAN. The HSE06 value comes from the same code and supercells as its levels, with no dispersion forces. The rev-vdW-DF2 value comes from single points in VASP on r²SCAN's structures and spins, at each charge within 0.5 eV of the lowest in r²SCAN. HSE06's and rev-vdW-DF2's formation energies haven't been checked against measurements."], "members": [{"member": "Ge (Fd-3m)", "note": "The charge in mid-gap is +1 in r²SCAN, +1 in HSE06, −1 in rev-vdW-DF2.", "r²SCAN": 2.79, "HSE06": 2.88, "rev-vdW-DF2": 2.31}, {"member": "GeSi3 (P-4m2)", "r²SCAN": 2.96, "HSE06": 3.09, "rev-vdW-DF2": 2.6}, {"member": "GeSi (F-43m)", "r²SCAN": 3.34, "HSE06": 3.48, "rev-vdW-DF2": 3.01}], "agreement": {"margin": 0.1, "all methods": {"on_each_member's_sign": {"agree": 3, "disagree": 0}, "on_each_pair's_order": {"agree": 3, "disagree": 0}}, "HSE06 against r²SCAN": {"on_each_member's_sign": {"agree": 3, "disagree": 0}, "on_each_pair's_order": {"agree": 3, "disagree": 0}, "mean_difference": 0.12, "mean_absolute_difference_as_percent_of_the_mean_size": 4.0, "mean_absolute_difference_in_changes_between_members_as_percent_of_their_mean_size": 9.1}, "rev-vdW-DF2 against r²SCAN": {"on_each_member's_sign": {"agree": 3, "disagree": 0}, "on_each_pair's_order": {"agree": 3, "disagree": 0}, "mean_difference": -0.39, "mean_absolute_difference_as_percent_of_the_mean_size": 12.9, "mean_absolute_difference_in_changes_between_members_as_percent_of_their_mean_size": 27.3}}}]}